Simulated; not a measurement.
{"formula": "NaSmTe2", "space_group": "R-3m", "property": "band gap under pressure", "method": {"name": "r²SCAN+rVV10, from cells of slightly less and more volume with the shape and atoms relaxed, at 0 K", "program": "our DFT code", "known_error": "In our tests of r²SCAN on nine mostly stiff crystals without moments, the gap's dE/d ln V was on average 1.0 eV from the measured one and its dE/dP 7 meV per GPa, though a soft crystal's error per GPa can be many times that; none of those tests used our PAW files with 4f in the core."}, "notes": ["With 4f held in the core, the band edges are those of the other electrons, and the real crystal may have a 4f level between them.", "The slopes leave out spin–orbit coupling, which can change them.", "The remaining notes are on the crystal's structure and ground state.", "Sm is calculated as trivalent, with its 4f electrons held in the core, so their moment and levels are left out. Its PAW file is pslibrary's, regenerated with an added f projector that was set by agreement with VASP.", "Sm's empty 4f level may really lie below the conduction band, and narrow the gap.", "The gap in r²SCAN+rVV10 is typically 20 to 30% too narrow, by our tests.", "With spin–orbit coupling a gap in r²SCAN+rVV10 is usually too narrow, so it needn't be nearer the real one than the gap without.", "The ground state's values with spin–orbit coupling are our DFT code's without it, plus the changes that VASP finds in r²SCAN, since our DFT code can't add it with our PAW files that hold 4f electrons in the core."], "caution": "The crystal's structure or ground state is in some doubt; see the notes after the results.", "values": {"gap_slope_with_pressure_meV_per_GPa": -80.3, "gap_slope_with_log_volume_eV": 2.62, "least_direct_gap_slope_with_log_volume_eV": 1.15, "hydrostatic_bulk_modulus_GPa": 32.7}, "structure": {"cell": {"a": 4.469, "c": 22.27}, "sites": [["Na", "3a", 0, 0, 0], ["Sm", "3b", 0, 0, 0.5], ["Te", "6c", 0, 0, 0.2467]], "relaxed_in": "r²SCAN+rVV10", "starting_structure": "a calculated one from the Materials Project"}, "ground_state": {"method": "r²SCAN+rVV10", "program": "our DFT code", "energy_above_hull_meV_per_atom": 0, "band_gap_eV": 1.38, "band_gap_with_spin_orbit_eV": 1.08, "magnetic_order_without_4f_moments": "none"}, "notes_on_the_results": {"notes": ["With 2% less and more volume (steps of 0.02 in ln V), and the shape and atoms relaxed, the pressure changes by +0.69 and −0.62 GPa, which is a bulk modulus of 32.7 GPa. Each 1% of volume changes a by 0.26% and c by 0.48%.", "The r²SCAN+rVV10 gap changes by −51 meV when squeezed and by +54 meV when stretched, so dE/d ln V is 2.62 eV and dE/dP is −80.3 meV per GPa.", "The least direct gap changes by −23 meV when squeezed and by +23 meV when stretched, so its dE/d ln V is 1.15 eV and its dE/dP is −35.3 meV per GPa.", "The remaining notes are on the crystal's structure and ground state.", "The ground state's band edges weren't searched for again with spin–orbit coupling, so its gap with that may be too wide."]}, "run_times": {"this_property": ["Our DFT code, r²SCAN+rVV10 relaxation in a fixed cell, 5 runs (4 atoms, 338 k-points): from 9 s (1 step) to 18 s (3 steps) on 4 vCPUs (AMD EPYC), summing to 66 s.", "Our DFT code, r²SCAN+rVV10 single point with band energies, 3 runs (4 atoms, bands at 40 k-points): from 8 s to 9 s (both of those: 75 k-points) on 4 vCPUs (AMD EPYC), summing to 25 s.", "Together these used 6.1 vCPU-minutes."]}}